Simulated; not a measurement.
{"formula": "TiMn2", "space_group": "P6_3/mmc", "property": "electron–phonon coupling and superconductivity", "method": {"name": "An attempt at harmonic phonons and their coupling to the electrons by linear response in r²SCAN, without spin–orbit coupling, and then at the isotropic Eliashberg equations, with an assumed μ* of 0.13, the conventional value (arXiv:cond-mat/9604124), which we take at the phonons' root mean square energy", "program": "dft", "known_error": "In our tests on 39 superconductors it gave 0.3 to 5.5 times the measured transition temperature, and typically 1.3 times, on 20 its λ was typically 1.5 times the value inferred from experiment, and a few metals that hardly superconduct, or don't, got transitions of up to 12 K."}, "notes": ["Spin fluctuations are left out, and if they are strong here they would lower the transition, or remove it.", "The remaining notes are on the crystal's structure and ground state.", "r²SCAN can give a metal moments that are too large, or that the real one lacks, and can choose the wrong order."], "caution": "Some of these results are doubtful; see the notes after them.", "structure": {"cell": {"a": 4.985, "c": 7.91}, "sites": [["Ti", "4f", "1/3", "2/3", 0.0695], ["Mn", "2a", 0, 0, 0], ["Mn", "6h", 0.8277, 0.6554, 0.25]], "relaxed_in": "r²SCAN", "starting_structure": "a calculated one from the Materials Project"}, "values": {"electron_phonon_coupling_lambda": null, "superconducting_temperature_K": null}, "ground_state": {"method": "r²SCAN", "program": "dft", "energy_above_hull_meV_per_atom": 0, "magnetic_order": "antiferromagnetic"}, "notes_on_the_results": {"notes": ["No value is given. The ground state has moments, which a run in PBEsol didn't keep, and this calculation is of the crystal without them.", "The run's numbers follow all the same. They may be far off.", "The DFT code relaxed the crystal again in r²SCAN, where its volume is 12.8% smaller and its cell's proportions change by 4%. Linear response gave its harmonic phonons and their coupling to the electrons, on a mesh that stands for a supercell 14 Å wide. The electrons' smearing of 0.4 eV, with which the phonons were calculated, can hide a weak charge-density wave. For the sums over the Fermi surface, the phonons and their coupling were interpolated onto a much denser mesh.", "Coupling: λ = 1.21, with 1.12 states per eV per atom at r²SCAN's Fermi level. The phonons that couple have a logarithmic mean of 18.9 meV and a root mean square of 21.9 meV, so λ⟨ω²⟩ = 583 meV². That product goes inversely as the mass of the atoms that move, so it weighs light atoms most, and compares the strength of scattering only between crystals of like masses. The highest phonon is 45.2 meV.", "Phonons under 20.2 meV give half of λ. By wavevector, the 44% of the zone that couples most strongly gives half. The three lowest of the 36 branches give 25%. By the atoms that move, Ti gives 0.34 and Mn gives 0.87.", "Transition: the isotropic Eliashberg equations give 18.0 K with an assumed repulsion of μ* = 0.13 at the phonons' root mean square energy, 20.9 K with 0.10 and 15.3 K with 0.16. McMillan's formula gives 17.6 K, and Allen and Dynes's 18.9 K.", "The anisotropic equations, which let the gap vary over the Fermi surface as it can in a clean crystal, and follow the density of states away from the Fermi level, give 18.1 K. At a quarter of that temperature, the middle 90% of the states at the Fermi level have gaps of 2.75 to 3.51 meV, a spread of 24% of their mean.", "The coupling makes the electrons 1 + λ = 2.21 times as heavy, and with that their heat capacity over the temperature is γ = 17.49 mJ/(mol K²) per formula unit. The bands alone give a plasma energy of E = 3.6 eV and a Fermi speed of v = 0.23 × 10⁶ m/s, in the mean over directions. Without defects, the London penetration depth is then ħc√(1 + λ)/E = 83 nm. Mitrović's fit gives a superconducting gap of Δ = 3.15 meV for the isotropic transition, and so a coherence length of ħv/(πΔ(1 + λ)) = 6.95 nm.", "With an eighth of the points on the mesh for the Fermi surface, λ comes out 4% lower, and the transition 1.2 K lower. The full mesh's density of states is within 3% of the converged one. The phonons' own mesh wasn't refined. At q = (0.5, 0, 0) and q = (0.5, 0, 0.5) in the reciprocal axes of the cell that is given, where a distortion would double the primitive cell, the phonons are merely interpolated, so an instability there could be missed.", "The remaining notes are on the crystal's structure and ground state.", "In its magnetic order, a distortion strains the crystal by up to 1.7% and shifts atoms by up to 0.09 Å, which is averaged out in the structure that is given."]}, "run_times": {"this_property": ["r²SCAN single point, 2 runs (12 atoms): 7 s (75 k-points) and 16 s (847 k-points) on 4 vCPUs (AMD EPYC).", "r²SCAN relaxation (12 atoms, 320 k-points, 6 steps): 10 s on 16 vCPUs (AMD EPYC).", "r²SCAN DFPT electron–phonon coupling with its ground state, Boltzmann resistivity and Eliashberg equations (12 atoms, 144 k-points, 18-point q-mesh, 3,888-point fine k- and q-mesh): 2.0 h on 60 vCPUs (AMD EPYC).", "Together these used 123 vCPU-hours."]}}